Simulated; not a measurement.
{"series": "HF splitting across the bonds of amorphous Hf₂Si₂O₅N₂", "what_changes": "the bond", "about": "These values are gathered from the members' own records, and the series may have further members that aren't given here. A pair of members is compared in the methods that have both. The methods disagree on it if two put it in opposite orders, each by more than any stated margin, and it's otherwise too close to tell if one is within that margin. Signs are counted likewise. A percentage is null where the mean size is within the margin. Agreement between methods doesn't show that they're right.", "quantities": [{"quantity": "the lowest top over the free gas, in eV", "methods_and_checks": ["Plane-wave PAW DFT in VASP 6.6.1, at Γ, in periodic amorphous cells with no surface, which a learned potential quenched or annealed and DFT relaxed. The learned potential PET-MAD searched the bonds, and r²SCAN+rVV10 repeated a few. The other methods are single points at its structures. A molecule H–Y splits across a bond M–X, to give M–Y and X–H. It reacts, with no second one to help it, and energies have no zero-point term. A top is a path's highest saddle, and its barrier counts from the lowest minimum found before it, inside the film. A lowest value is among the few bonds that DFT repeated, and a typical one is a mean over about three near the potential's median. Energies over the free gas include the strain of making room in a cell of fixed volume, which a surface would spare, and which can outweigh the bonds' own energies in a dense film or for a large molecule. At a metal, Y usually ends among several cations, of which M is only one and needn't be the nearest, so a film's different bonds can give much the same products. In a silicate X may have no second Si, so that the reaction there cuts no bridge between two Si. These reactions missed our thin check against measurements: the lowest energies of reaction were about 1.1 eV (530%) too low, the measured ones lay between our lowest and typical ones, and one of three orders was wrong. In small molecules all four functionals put such tops about 0.2 eV (15%) under CCSD(T)'s, so their agreement doesn't bound the error. A typical value is also unsure by about 0.2 eV (11 to 27%), from the choice of bonds. In films with a metal, a harder search moved values by up to 0.4 eV (about half their size), and a large molecule's typical ones by far more."], "members": [{"member": "Hf–N", "note": "Of the 7 bonds studied, the molecule splits at another bond first at 5 and falls apart with no barrier once it's put there at 2. The lowest start with no barrier lies about 0.5 eV under the free gas, in r²SCAN+rVV10. By the potential, the molecule splits at another bond first at 13 of 24 random bonds, so it may have easier ways to react."}, {"member": "Hf–O", "note": "Of the 5 bonds studied, the molecule falls apart from a start with the bond already open at 1, splits at another bond first at 1 and falls apart with no barrier once it's put there at 1. The lowest start from which it falls apart lies about 0.8 eV under the free gas, in r²SCAN+rVV10. By the potential, the molecule splits at another bond first at 13 of 24 random bonds, so it may have easier ways to react. M and X stay bonded.", "r²SCAN+rVV10": -0.79, "r²SCAN": -0.6, "rev-vdW-DF2": -0.64, "PBE0-D3(BJ)": -0.63}, {"member": "Si–N", "note": "Of the 5 bonds studied, the molecule splits at another bond first at 3 and falls apart with no barrier once it's put there at 1. The lowest start with no barrier lies about 0.2 eV under the free gas, in r²SCAN+rVV10. By the potential, the molecule splits at another bond first at 4 of 24 random bonds, so it may have easier ways to react."}, {"member": "Si–O", "note": "Of the 6 bonds studied, the molecule splits at another bond first at 2. By the potential, the molecule splits at another bond first at 4 of 24 random bonds, so it may have easier ways to react. M and X stay bonded.", "r²SCAN+rVV10": -0.52, "r²SCAN": -0.33, "rev-vdW-DF2": -0.3, "PBE0-D3(BJ)": -0.34}], "agreement": {"margin": 0.1, "all methods": {"on_each_member's_sign": {"agree": 2, "disagree": 0}, "on_each_pair's_order": {"agree": 1, "disagree": 0}}, "r²SCAN against r²SCAN+rVV10": {"on_each_member's_sign": {"agree": 2, "disagree": 0}, "on_each_pair's_order": {"agree": 1, "disagree": 0}, "mean_absolute_difference_as_percent_of_the_mean_size": 29.0, "mean_absolute_difference_in_changes_between_members_as_percent_of_their_mean_size": 0.0}, "rev-vdW-DF2 against r²SCAN+rVV10": {"on_each_member's_sign": {"agree": 2, "disagree": 0}, "on_each_pair's_order": {"agree": 1, "disagree": 0}, "mean_difference": 0.185, "mean_absolute_difference_as_percent_of_the_mean_size": 28.2, "mean_absolute_difference_in_changes_between_members_as_percent_of_their_mean_size": 25.9}, "PBE0-D3(BJ) against r²SCAN+rVV10": {"on_each_member's_sign": {"agree": 2, "disagree": 0}, "on_each_pair's_order": {"agree": 1, "disagree": 0}, "mean_difference": 0.17, "mean_absolute_difference_as_percent_of_the_mean_size": 26.0, "mean_absolute_difference_in_changes_between_members_as_percent_of_their_mean_size": 7.4}}}, {"quantity": "the barrier at the bond with the lowest top, in eV", "methods_and_checks": ["Plane-wave PAW DFT in VASP 6.6.1, at Γ, in periodic amorphous cells with no surface, which a learned potential quenched or annealed and DFT relaxed. The learned potential PET-MAD searched the bonds, and r²SCAN+rVV10 repeated a few. The other methods are single points at its structures. A molecule H–Y splits across a bond M–X, to give M–Y and X–H. It reacts, with no second one to help it, and energies have no zero-point term. A top is a path's highest saddle, and its barrier counts from the lowest minimum found before it, inside the film. A lowest value is among the few bonds that DFT repeated, and a typical one is a mean over about three near the potential's median. Energies over the free gas include the strain of making room in a cell of fixed volume, which a surface would spare, and which can outweigh the bonds' own energies in a dense film or for a large molecule. At a metal, Y usually ends among several cations, of which M is only one and needn't be the nearest, so a film's different bonds can give much the same products. In a silicate X may have no second Si, so that the reaction there cuts no bridge between two Si. These reactions missed our thin check against measurements: the lowest energies of reaction were about 1.1 eV (530%) too low, the measured ones lay between our lowest and typical ones, and one of three orders was wrong. In small molecules all four functionals put such tops about 0.2 eV (15%) under CCSD(T)'s, so their agreement doesn't bound the error. A typical value is also unsure by about 0.2 eV (11 to 27%), from the choice of bonds. In films with a metal, a harder search moved values by up to 0.4 eV (about half their size), and a large molecule's typical ones by far more."], "members": [{"member": "Hf–N", "note": "Of the 7 bonds studied, the molecule splits at another bond first at 5 and falls apart with no barrier once it's put there at 2. By the potential, the molecule splits at another bond first at 13 of 24 random bonds, so it may have easier ways to react."}, {"member": "Hf–O", "note": "Of the 5 bonds studied, the molecule falls apart from a start with the bond already open at 1, splits at another bond first at 1 and falls apart with no barrier once it's put there at 1. By the potential, the molecule splits at another bond first at 13 of 24 random bonds, so it may have easier ways to react. M and X stay bonded.", "r²SCAN+rVV10": 0.1, "r²SCAN": 0.11, "rev-vdW-DF2": 0.15, "PBE0-D3(BJ)": 0.12}, {"member": "Si–N", "note": "Of the 5 bonds studied, the molecule splits at another bond first at 3 and falls apart with no barrier once it's put there at 1. By the potential, the molecule splits at another bond first at 4 of 24 random bonds, so it may have easier ways to react."}, {"member": "Si–O", "note": "Of the 6 bonds studied, the molecule splits at another bond first at 2. By the potential, the molecule splits at another bond first at 4 of 24 random bonds, so it may have easier ways to react. M and X stay bonded.", "r²SCAN+rVV10": 0.06, "r²SCAN": 0.06, "rev-vdW-DF2": 0.08, "PBE0-D3(BJ)": 0.07}], "agreement": {"margin": 0.1, "all methods": {"on_each_member's_sign": {"agree": 0, "disagree": 0, "too_close_to_tell": 2}, "on_each_pair's_order": {"agree": 0, "disagree": 0, "too_close_to_tell": 1}}, "r²SCAN against r²SCAN+rVV10": {"on_each_member's_sign": {"agree": 0, "disagree": 0, "too_close_to_tell": 2}, "on_each_pair's_order": {"agree": 0, "disagree": 0, "too_close_to_tell": 1}, "mean_difference": 0.005, "mean_absolute_difference_as_percent_of_the_mean_size": null, "mean_absolute_difference_in_changes_between_members_as_percent_of_their_mean_size": null}, "rev-vdW-DF2 against r²SCAN+rVV10": {"on_each_member's_sign": {"agree": 0, "disagree": 0, "too_close_to_tell": 2}, "on_each_pair's_order": {"agree": 0, "disagree": 0, "too_close_to_tell": 1}, "mean_difference": 0.035, "mean_absolute_difference_as_percent_of_the_mean_size": null, "mean_absolute_difference_in_changes_between_members_as_percent_of_their_mean_size": null}, "PBE0-D3(BJ) against r²SCAN+rVV10": {"on_each_member's_sign": {"agree": 0, "disagree": 0, "too_close_to_tell": 2}, "on_each_pair's_order": {"agree": 0, "disagree": 0, "too_close_to_tell": 1}, "mean_difference": 0.015, "mean_absolute_difference_as_percent_of_the_mean_size": null, "mean_absolute_difference_in_changes_between_members_as_percent_of_their_mean_size": null}}}, {"quantity": "the lowest energy of reaction, in eV", "methods_and_checks": ["Plane-wave PAW DFT in VASP 6.6.1, at Γ, in periodic amorphous cells with no surface, which a learned potential quenched or annealed and DFT relaxed. The learned potential PET-MAD searched the bonds, and r²SCAN+rVV10 repeated a few. The other methods are single points at its structures. A molecule H–Y splits across a bond M–X, to give M–Y and X–H. It reacts, with no second one to help it, and energies have no zero-point term. A top is a path's highest saddle, and its barrier counts from the lowest minimum found before it, inside the film. A lowest value is among the few bonds that DFT repeated, and a typical one is a mean over about three near the potential's median. Energies over the free gas include the strain of making room in a cell of fixed volume, which a surface would spare, and which can outweigh the bonds' own energies in a dense film or for a large molecule. At a metal, Y usually ends among several cations, of which M is only one and needn't be the nearest, so a film's different bonds can give much the same products. In a silicate X may have no second Si, so that the reaction there cuts no bridge between two Si. These reactions missed our thin check against measurements: the lowest energies of reaction were about 1.1 eV (530%) too low, the measured ones lay between our lowest and typical ones, and one of three orders was wrong. In small molecules all four functionals put such tops about 0.2 eV (15%) under CCSD(T)'s, so their agreement doesn't bound the error. A typical value is also unsure by about 0.2 eV (11 to 27%), from the choice of bonds. In films with a metal, a harder search moved values by up to 0.4 eV (about half their size), and a large molecule's typical ones by far more."], "members": [{"member": "Hf–N", "note": "M and X stay bonded.", "r²SCAN+rVV10": -2.2, "r²SCAN": -1.98, "rev-vdW-DF2": -1.96, "PBE0-D3(BJ)": -1.95}, {"member": "Hf–O", "note": "M and X stay bonded.", "r²SCAN+rVV10": -2.71, "r²SCAN": -2.48, "rev-vdW-DF2": -2.45, "PBE0-D3(BJ)": -2.46}, {"member": "Si–N", "r²SCAN+rVV10": -2.62, "r²SCAN": -2.45, "rev-vdW-DF2": -2.24, "PBE0-D3(BJ)": -2.47}, {"member": "Si–O", "note": "M and X stay bonded.", "r²SCAN+rVV10": -1.03, "r²SCAN": -0.83, "rev-vdW-DF2": -0.86, "PBE0-D3(BJ)": -0.83}], "agreement": {"margin": 0.1, "all methods": {"on_each_member's_sign": {"agree": 4, "disagree": 0}, "on_each_pair's_order": {"agree": 5, "disagree": 0, "too_close_to_tell": 1}}, "r²SCAN against r²SCAN+rVV10": {"on_each_member's_sign": {"agree": 4, "disagree": 0}, "on_each_pair's_order": {"agree": 5, "disagree": 0, "too_close_to_tell": 1}, "mean_difference": 0.205, "mean_absolute_difference_as_percent_of_the_mean_size": 9.6, "mean_absolute_difference_in_changes_between_members_as_percent_of_their_mean_size": 3.7}, "rev-vdW-DF2 against r²SCAN+rVV10": {"on_each_member's_sign": {"agree": 4, "disagree": 0}, "on_each_pair's_order": {"agree": 5, "disagree": 0, "too_close_to_tell": 1}, "mean_difference": 0.262, "mean_absolute_difference_as_percent_of_the_mean_size": 12.3, "mean_absolute_difference_in_changes_between_members_as_percent_of_their_mean_size": 11.9}, "PBE0-D3(BJ) against r²SCAN+rVV10": {"on_each_member's_sign": {"agree": 4, "disagree": 0}, "on_each_pair's_order": {"agree": 5, "disagree": 0, "too_close_to_tell": 1}, "mean_difference": 0.213, "mean_absolute_difference_as_percent_of_the_mean_size": 9.9, "mean_absolute_difference_in_changes_between_members_as_percent_of_their_mean_size": 6.4}}}, {"quantity": "a typical energy of reaction, in eV", "methods_and_checks": ["Plane-wave PAW DFT in VASP 6.6.1, at Γ, in periodic amorphous cells with no surface, which a learned potential quenched or annealed and DFT relaxed. The learned potential PET-MAD searched the bonds, and r²SCAN+rVV10 repeated a few. The other methods are single points at its structures. A molecule H–Y splits across a bond M–X, to give M–Y and X–H. It reacts, with no second one to help it, and energies have no zero-point term. A top is a path's highest saddle, and its barrier counts from the lowest minimum found before it, inside the film. A lowest value is among the few bonds that DFT repeated, and a typical one is a mean over about three near the potential's median. Energies over the free gas include the strain of making room in a cell of fixed volume, which a surface would spare, and which can outweigh the bonds' own energies in a dense film or for a large molecule. At a metal, Y usually ends among several cations, of which M is only one and needn't be the nearest, so a film's different bonds can give much the same products. In a silicate X may have no second Si, so that the reaction there cuts no bridge between two Si. These reactions missed our thin check against measurements: the lowest energies of reaction were about 1.1 eV (530%) too low, the measured ones lay between our lowest and typical ones, and one of three orders was wrong. In small molecules all four functionals put such tops about 0.2 eV (15%) under CCSD(T)'s, so their agreement doesn't bound the error. A typical value is also unsure by about 0.2 eV (11 to 27%), from the choice of bonds. In films with a metal, a harder search moved values by up to 0.4 eV (about half their size), and a large molecule's typical ones by far more."], "members": [{"member": "Hf–N", "note": "It's over 3 bonds. The potential found a path of this reaction's own at only 9 of 24 random bonds. M and X stay bonded at 3 of them.", "r²SCAN+rVV10": -0.72, "r²SCAN": -0.52, "rev-vdW-DF2": -0.44, "PBE0-D3(BJ)": -0.53}, {"member": "Hf–O", "note": "It's over 2 bonds. The potential found a path of this reaction's own at only 6 of 24 random bonds. M and X stay bonded at 1 of them.", "r²SCAN": 0.0, "rev-vdW-DF2": 0.06, "PBE0-D3(BJ)": -0.02}, {"member": "Si–N", "note": "It's over 2 bonds. The potential found a path of this reaction's own at only 10 of 24 random bonds. M and X stay bonded at 1 of them.", "r²SCAN+rVV10": -0.49, "r²SCAN": -0.3, "rev-vdW-DF2": -0.28, "PBE0-D3(BJ)": -0.36}, {"member": "Si–O", "note": "It's over 3 bonds. The potential found a path of this reaction's own at only 9 of 24 random bonds. M and X stay bonded at 3 of them.", "r²SCAN+rVV10": -0.23, "r²SCAN": -0.03, "rev-vdW-DF2": -0.1, "PBE0-D3(BJ)": -0.06}]}]}